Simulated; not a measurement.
{"formula": "La2YCu2", "space_group": "P4/mbm", "property": "electric field gradients and quadrupole couplings", "method": {"name": "r²SCAN", "program": "dft", "known_error": "In our tests on 74 crystals, 83 quadrupole couplings of various elements lay typically 10% from the measured ones, and within 25% four times in five, though small ones can be far off."}, "notes": ["The gradients are for atoms at rest. Vzz is the tensor's principal value of largest size. A coupling is the size of eQVzz/h, for the isotope's tabulated quadrupole moment Q (Stone, IAEA, INDC(NDS)-0833, 2021)."], "caution": "Some of these results are doubtful; see the notes after them.", "structure": {"cell": {"a": 8.196, "c": 3.88}, "sites": [["La", "4g", 0.1664, 0.6664, 0], ["Y", "2b", 0, 0, 0.5], ["Cu", "4h", 0.3792, 0.8792, 0.5]], "relaxed_in": "r²SCAN", "starting_structure": "a calculated one from the Alexandria database"}, "values": {"sites": {"La": {"Vzz_1e21_V_per_m2": -5.63, "asymmetry": 0.4, "isotope": "139La", "quadrupole_coupling_size_MHz": 28.1, "highest_NQR_line_MHz": 5.91}, "Y": {"Vzz_1e21_V_per_m2": 0.77, "asymmetry": 0.0}, "Cu": {"Vzz_1e21_V_per_m2": 5.52, "asymmetry": 0.11, "Vzz_axis": "along c", "isotope": "63Cu", "quadrupole_coupling_size_MHz": 29.3, "highest_NQR_line_MHz": 14.7}}}, "ground_state": {"method": "r²SCAN", "program": "dft", "energy_above_hull_meV_per_atom": 78, "magnetic_order": "none"}, "notes_on_the_results": {"notes": ["By Löwdin's projections, Cu's d orbitals hold 9.68 electrons, and dxy + dx²−y² − (dxz + dyz)/2 − dz² is −0.01, with z along the axis of Vzz. These counts move charge from anions to cations, so they compare only between sites with like neighbours, and to about 0.03 electron. A positive imbalance makes Vzz more positive, but uneven p orbitals, which aren't counted, often outweigh it.", "At La and Y, a coarser mesh of k-points may change the gradient by up to a quarter, or by 0.04 × 10²¹ V/m² where it is small."]}, "run_times": {"this_property": ["r²SCAN single point with electric field gradients, 2 runs (10 atoms): 11 s (704 k-points) and 19 s (1,470 k-points) on 16 vCPUs (AMD EPYC).", "r²SCAN single point (10 atoms, 350 k-points): 35 s on 4 vCPUs (AMD EPYC).", "Together these used 10 vCPU-minutes."]}}